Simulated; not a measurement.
{"formula": "Y2CoGaC", "space_group": "P4/mmm", "property": "orbital make-up of the electronic states", "method": {"name": "r²SCAN, with Löwdin's projections of the states", "program": "our DFT code", "known_error": "In our tests on 61 crystals, our DFT code and VASP agreed within 0.05 eV on a centre and 1 point on a share nine times in ten, but another choice of orbitals often changes a share by 10 to 60% of itself, and typically moves a centre by 0.1 eV, or by 0.3 for an early metal's d and 0.7 for a metal's p."}, "notes": ["Our DFT code projects the states on free atoms' orbitals, made orthogonal by Löwdin's method, and our own script averages over energy, so counts and shares are approximate.", "A shell's centre is the mean energy of the middle 80% of its filled states, over all its element's atoms, and its marks are the means around their 10% and 90% points. Its count includes its share of the bonds, so a formally empty shell has one too.", "Energies are from the Fermi level, and states are counted down to −12 eV, or −17 for Y 4d, Ga 4s, Ga 4p and C 2p. A shell may have gaps between its marks, so its centre is a mean and needn't be a level. Weight in a distant band can pull a mark far out, and the centre too.", "Densities of states are of both spins, and are converged to about 5%, except beside narrow peaks and in dips. Those at the Fermi level are averaged over about 0.1 eV, so beside a steep edge they take in its tail.", "The rest of the states lies in shells that aren't named, such as most elements' outer s, or in no orbital, as between the atoms. Most metals' empty p shells aren't projected on, so their neighbours' counts and shares take in part of that weight.", "The d shell of Y is wide enough to take in part of the neighbours' states, so its weight in the filled states and at the Fermi level can be too high.", "The remaining notes are on the crystal's structure and ground state.", "r²SCAN puts the magnetic metals Cr, Fe and Co too low in energy beside many of their compounds, so one that has been made can seem unstable, most of all where that element is among its competing phases.", "r²SCAN can give a metal moments that are too large, or that the real one lacks, and can choose the wrong order."], "structure": {"cell": {"a": 5.011, "c": 3.652}, "sites": [["Y", "2e", 0, 0.5, 0.5], ["Co", "1a", 0, 0, 0], ["Ga", "1c", 0.5, 0.5, 0], ["C", "1b", 0, 0, 0.5]], "relaxed_in": "r²SCAN", "starting_structure": "a calculated one from the Alexandria database"}, "values": {"filled_shells": {"Y 4d": {"electrons_per_atom": 2.0, "centre_eV": -2.66, "lower_mark_eV": null, "upper_mark_eV": -0.5}, "Co 3d": {"electrons_per_atom": 7.6, "centre_eV": -2.89, "lower_mark_eV": -4.9, "upper_mark_eV": -1.3}, "Ga 4s": {"electrons_per_atom": 1.2, "centre_eV": -6.47, "lower_mark_eV": -7.3, "upper_mark_eV": -3.9}, "Ga 4p": {"electrons_per_atom": 2.4, "centre_eV": -1.92, "lower_mark_eV": -4.0, "upper_mark_eV": -0.5}, "C 2p": {"electrons_per_atom": 3.4, "centre_eV": -3.57, "lower_mark_eV": -5.6, "upper_mark_eV": -1.6}}, "states_at_the_fermi_level_per_eV_per_atom": 0.51, "mean_states_per_eV_per_atom_in_ranges_from_the_fermi_level": {"−1.5 to 0 eV": 0.44, "−0.3 to 0 eV": 0.35, "0 to 0.3 eV": 0.59, "0 to 1.5 eV": 0.69}, "shares_at_the_fermi_level_percent": {"Y 4d": 41, "Co 3d": 29, "Ga 4p": 16, "C 2p": 7, "Ga 4s": 2, "the rest": 5}, "states_at_the_fermi_level_per_eV_per_atom_of_its_element": {"Y 4d": 0.53, "Co 3d": 0.74, "Ga 4s": 0.056, "Ga 4p": 0.4, "C 2p": 0.17}}, "ground_state": {"method": "r²SCAN", "program": "our DFT code", "energy_above_hull_meV_per_atom": 60, "magnetic_order": "antiferromagnetic"}, "notes_on_the_results": {"notes": ["Part of Y 4d lies far down, among the s bands, which pull its lower mark down to −7.4 eV, so that isn't given as a value.", "Within 1.5 eV of the Fermi level the density of states, per eV and atom and averaged over about 0.1 eV, is highest (0.90) at +0.45 eV. Within 1.5 eV of the Fermi level it is lowest (0.28) at −1.30 eV."]}, "run_times": {"this_property": ["Our DFT code, r²SCAN single point with density of states (10 atoms, 245 k-points, 1,521-point k-mesh for the density of states, spin-polarised): 19 s on 16 vCPUs (AMD EPYC)."]}}